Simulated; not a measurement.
{"formula": "SrBiO(AsO4)", "space_group": "P-1", "property": "refractive index and optical absorption", "method": {"name": "r²SCAN by independent particles, moved to HSE06's gap, without excitons, local fields, phonons or spin–orbit coupling", "program": "dft", "known_error": "In our tests on 54 crystals with direct gaps over 1.2 eV, it missed the refractive index measured below the gap by 3% on average, while Abbe numbers were about a quarter too high, and absorption near the edge was often only half the measured."}, "notes": ["If p, d or f levels of Bi form a band edge, spin–orbit coupling mixes them, which can brighten a weak or forbidden transition, though not one that parity forbids, and can shrink the spread between polarisations.", "The onsets share the error of HSE06's gap. In our tests on 56 compounds of Tl, Pb or Bi, HSE06 without spin–orbit coupling missed the measured gap by 0.5 eV on average, and was usually too wide.", "Coordinates of k are in the reciprocal axes of the conventional cell.", "The remaining notes are on the crystal's structure and ground state.", "With spin–orbit coupling a gap in r²SCAN is usually too narrow, so it needn't be nearer the real one than the gap without."], "caution": "Some of these results are doubtful; see the notes after them.", "values": {"refractive_index_at_long_wavelengths": 1.91, "electronic_permittivity": 3.63, "refractive_index_at_589_nm": 1.95, "refractive_index_at_589_nm_by_polarisation": {"at 31° from a": 1.93, "nearly perpendicular to the ab plane": 1.94, "at 40° from b": 1.98}, "birefringence_at_long_wavelengths": 0.041, "birefringence_at_589_nm": 0.047, "abbe_number": 31, "onset_of_direct_absorption_at_1_per_μm_eV": 4.96, "onset_above_band_gap_eV": 0.38, "onset_of_direct_absorption_at_10_per_μm_eV": 5.25, "direct_absorption_at_589_nm_per_μm": 0, "efficiency_of_an_ideal_solar_cell_0.5_μm_thick_by_direct_absorption_percent": 0.0}, "structure": {"cell": {"a": 5.859, "b": 7.063, "c": 7.11, "alpha": 105.67, "beta": 110.55, "gamma": 100.45}, "sites": [["Sr", "2i", 0.1816, 0.115, 0.3287], ["Bi", "2i", 0.4087, 0.7448, 0.9646], ["As", "2i", 0.1802, 0.656, 0.3672], ["O", "2i", 0.0433, 0.226, 0.6315], ["O", "2i", 0.0533, 0.4061, 0.2003], ["O", "2i", 0.2602, 0.9941, 0.969], ["O", "2i", 0.3716, 0.6666, 0.6154], ["O", "2i", 0.3885, 0.8006, 0.3034]], "relaxed_in": "r²SCAN", "starting_structure": "a guess, made by putting other elements into another crystal's structure, and relaxing or resizing it with learned potentials"}, "ground_state": {"method": "r²SCAN", "program": "dft", "energy_above_hull_meV_per_atom": 0, "magnetic_order": "none"}, "notes_on_the_results": {"notes": ["Every transition is moved up by 0.72 eV, which makes the least direct gap 4.58 eV, as in HSE06. That is also its band gap.", "The transition across r²SCAN's least direct gap, at the zone-boundary point k = (0.5, 0, −0.5), is forbidden or nearly so: its Kane energy 2|p|²/m is under 0.01 eV. The first transition at that point whose mean Kane energy is 1 eV or more lies 0.64 eV higher.", "Direct absorption that is under 1 per μm, but can still matter in a thick piece, begins at the least direct gap of 4.58 eV.", "Some polarisation reaches 1 per μm at 4.85 eV, and at 5.10 eV all of them do, a spread of 0.25 eV. The first polarisation lies at 48° from b and the last at 42° from b, 82° apart.", "Up to 12 eV, the mean ε₂, smoothed, has peaks of 3.9 at 5.9 eV, 4.2 at 7.9 eV and 3.1 at 10.7 eV.", "Spin–orbit coupling, which is left out, narrows the least direct gap by 0.30 eV, and may move the onsets by as much.", "The remaining notes are on the crystal's structure and ground state.", "Without spin–orbit coupling, a wide gap in r²SCAN of an oxide of Bi is typically within about 10% of the measured edge of absorption."]}, "run_times": {"this_property": ["HSE06 single point with band energies (16 atoms, 36 k-points, bands at 4 k-points): 26 s on 16 vCPUs (AMD EPYC).", "r²SCAN single point with independent-particle optics, 2 runs (16 atoms, 80 k-points): 11 s (1 k-point for the optics, 40 empty bands) and 2.5 min (63 empty bands) on 16 vCPUs (AMD EPYC).", "Together these used 49 vCPU-minutes."]}}